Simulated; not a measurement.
{"formula": "GeAsP", "space_group": "P2_1", "property": "band gap", "method": {"name": "HSE06, without phonons or spin–orbit coupling, but for the values that name the coupling", "program": "dft", "known_error": "In our tests on 150 semiconductors to which it gave 1 to 4 eV, HSE06 missed the measured gap by 0.3 eV on average, and was up to about 1 eV too narrow in ionic ones."}, "notes": ["HSE06's band edges were sought on its k-mesh, at points where the ground state's bands lie at or near their edges, and where its own levels pointed to a narrower gap. So a place that symmetry doesn't fix is usually taken from those bands, and is only rough.", "Coordinates of k are in the reciprocal axes of the conventional cell."], "structure": {"cell": {"a": 5.103, "b": 5.104, "c": 5.177, "beta": 89.97}, "sites": [["Ge", "2a", 0.2452, 0, 0.0001], ["As", "2a", 0.4068, 0.6559, 0.2918], ["P", "2a", 0.0837, 0.3329, 0.2686]], "relaxed_in": "r²SCAN+rVV10", "starting_structure": "a calculated one from the Alexandria database"}, "values": {"band_gap_eV": 1.45, "gap_type": "indirect", "valence_top_at": "near k = (0.29, 0, 0.02)", "conduction_bottom_at": "near k = (0.26, 0.26, 0)", "least_direct_gap_eV": 1.92, "least_direct_gap_at": "near k = (0.2, 0.2, 0)", "band_gap_with_spin_orbit_eV": 1.42}, "ground_state": {"method": "r²SCAN+rVV10", "program": "dft", "energy_above_hull_meV_per_atom": 23, "band_gap_eV": 1.07, "magnetic_order": "none"}, "notes_on_the_results": {"notes": ["The gap with spin–orbit coupling is HSE06's, less the 0.03 eV that the coupling takes from the gap in r²SCAN on this structure."]}, "run_times": {"this_property": ["HSE06 single point with band energies (6 atoms, 108 k-points, bands at 12 k-points): 42 s on 16 vCPUs (AMD EPYC).", "r²SCAN single point, 2 runs (6 atoms): 9 s (90 k-points) and 12 s (250 k-points) on 4 vCPUs (AMD EPYC).", "r²SCAN single point with band energies, 3 runs (6 atoms, 90 k-points): from 10 s (bands at 54 k-points) to 15 s (bands at 135 k-points) on 4 vCPUs (AMD EPYC), summing to 39 s.", "r²SCAN+SOC single point with band energies (6 atoms, 90 k-points, with a search for the band edges over many further k-points): 20 s on 16 vCPUs (AMD EPYC).", "Together these used 21 vCPU-minutes.", "Of these, the runs added for a study of the band edges with spin–orbit coupling (methods run: r²SCAN, r²SCAN+SOC) used 9.3 vCPU-minutes.", "A calculation may also rest on runs that weren't added for it."]}}